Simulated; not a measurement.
{"formula": "Cd3(AsO4)2", "space_group": "P2_1/c", "property": "point defect", "of": {"defect": "interstitial O"}, "method": {"name": "DD-RSH-CAM supercell at one k-point, with the atoms held where r²SCAN left them after a search in PBEsol, and corrected for its size", "program": "VASP 6.6.1, with our DFT code for the band gap and the permittivities, and pydefect 0.10.1 for the correction"}, "notes": ["Charges from +2 to −2 were calculated, in a supercell of 104 atoms whose images lie 10.6 Å apart. There, at one mean-value k-point, away from Γ, VASP relaxed 16 defect structures with PBEsol, and then, with r²SCAN, the best at each charge that the defect held. A relaxation stops, often at its first step in the second functional, once it is predicted to gain under 4 meV more in the first or 8 meV in the second, and that gain is counted. One that runs out of steps may have up to 50 meV left. The size correction (after Kumagai and Oba) uses a static permittivity of 10.3 to 11.6 by axis.", "Each charge's spin was chosen at a k-point that splits degenerate levels, and in PBEsol unless another came close there, so a higher one may be the true one. Only its likeliest places were calculated, so a lower one may have been missed. Only the nearest neighbours are listed, so longer bonds may be left out.", "The remaining notes are on the crystal's structure and ground state.", "The gap of an oxide of Zn, Cd, In or tetravalent Sn in r²SCAN is often half the real one."], "caution": "Some of these results are doubtful; see the notes after them.", "values": {"host_band_gap_eV": 5.33, "stable_charges": [2, 1, 0, -2], "transition_levels": [{"charges": "+2/+1", "above_valence_band_eV": 1.39, "below_conduction_band_eV": 3.95}, {"charges": "+1/0", "above_valence_band_eV": 2.37, "below_conduction_band_eV": 2.97}, {"charges": "0/-2", "above_valence_band_eV": 3.85, "below_conduction_band_eV": 1.49}]}, "structure": {"cell": {"a": 9.283, "b": 12.048, "c": 6.634, "beta": 98.36}, "sites": [["Cd", "4e", 0.0513, 0.1165, 0.1557], ["Cd", "4e", 0.2817, 0.0809, 0.666], ["Cd", "4e", 0.356, 0.692, 0.6305], ["As", "4e", 0.082, 0.6366, 0.8922], ["As", "4e", 0.3931, 0.0877, 0.187], ["O", "4e", 0.0764, 0.2043, 0.5972], ["O", "4e", 0.0787, 0.5669, 0.6697], ["O", "4e", 0.1204, 0.5624, 0.1089], ["O", "4e", 0.2115, 0.7345, 0.8759], ["O", "4e", 0.2644, 0.0761, 0.9812], ["O", "4e", 0.2921, 0.1341, 0.3617], ["O", "4e", 0.47, 0.5383, 0.7518], ["O", "4e", 0.477, 0.6813, 0.3457]], "relaxed_in": "r²SCAN", "starting_structure": "a measured one from the Crystallography Open Database"}, "ground_state": {"method": "r²SCAN", "program": "our DFT code", "energy_above_hull_meV_per_atom": 0, "magnetic_order": "none"}, "notes_on_the_results": {"notes": ["VASP then ran DD-RSH-CAM on six of the defect's structures and on the perfect cell, with the atoms held. Those are the states that were stable in r²SCAN or might become so, and the hybrid hasn't tested any other charge. The valence-band top is the perfect cell's highest level, moved by r²SCAN's step from its k-point to the true top, and the gap of 5.3 eV is DD-RSH-CAM's by our DFT code. DD-RSH-CAM's share of exact exchange falls from 100% at short range to 29% at long range, which is the inverse of the crystal's electronic permittivity, and is half way between at 0.4 Å.", "As the Fermi level rises through the gap, the defect's charge goes from +2 to +1, then 0, then −2. (+2/+1) lies 1.39 eV above the valence-band top and 3.95 eV below the conduction-band bottom. (+1/0) lies 2.37 eV above the valence-band top and 2.97 eV below the conduction-band bottom. (0/−2) lies 3.85 eV above the valence-band top and 1.49 eV below the conduction-band bottom. It takes more than one electron at once (negative U), and there the charge −1 lies 0.53 eV higher.", "Counting from the valence-band top, the study from r²SCAN's energies, in HSE06's gap of 3.5 eV, has (+2/+1) at 0.50 eV; (+1/0) at 1.06 eV; (0/−1) unsettled at 2.18 eV; (−1/−2) at 2.39 eV. That puts (+2/+1) 3.00 eV, (+1/0) 2.44 eV and (−1/−2) 1.11 eV below HSE06's conduction-band bottom. That study's energy at a charge of −1 isn't plain r²SCAN's, whose self-interaction tends to spread a carrier. The trapped hole's energy is taken from its orbital, as calculated in the same structure without that carrier.", "At a charge of −2, it has 1 As at 1.86 Å and 3 Cd at 2.23 to 2.39 Å, and one O atom has moved 0.8 Å away from it. At a charge of 0, it has 1 O at 1.50 Å. At a charge of +1, with one unpaired electron and 94% of the atoms' spin on two O, it has 1 O at 1.36 Å. At a charge of +2, it has 2 O at 1.43 to 1.54 Å, and one Cd atom has moved 1.1 Å away from it.", "At a charge of +2, DD-RSH-CAM leaves a force of 3.2 eV/Å, net of any in the perfect cell, on an atom, so that state might gain up to some tenths of an eV by relaxing. With self-interaction taken out, the study in r²SCAN traps a hole 2.39 eV from the valence-band top, at a charge of −1. Methods can differ by half an eV or more on such a carrier, even on one structure.", "In the study in r²SCAN, the last hole at a charge of +2 and +1 is bound hardly more deeply, if at all, than one that traps itself in the perfect crystal, which gains 0.92 eV with its self-interaction avoided. So it may belong or pass to the host, and those charges may not be stable. In our tests on nine oxides of Zn, Cd or main-group metals, DD-RSH-CAM's gap was always wider than the measured one, by 0.7 eV on average. So this gap may be too wide, and levels may lie nearer one edge or both than is given."], "on_the_method": {"known_error": "This sort of defect wasn't checked systematically, but donors' levels deeper than 0.1 eV were 0.4 eV from measured ones on average, and anion vacancies' 0.2 eV."}}, "run_times": {"this_property": ["Our DFT code, r²SCAN DFPT permittivity and Born charges with their ground state (52 atoms, 24 k-points, further k-points of its own for the field's response): 2.9 min on 16 vCPUs (AMD EPYC).", "Our DFT code, RPA@r²SCAN dielectric matrix at one q-point with its ground state (52 atoms, 2 k-points, 3,062 empty bands, 100 eV screening cutoff): 7.8 min on 16 vCPUs (Intel Xeon).", "Our DFT code, DD-RSH-CAM single point (52 atoms, 12 k-points): 4.8 min on 32 vCPUs (AMD EPYC).", "Our DFT code, DD-RSH-CAM's screened stand-in single point with band energies (52 atoms, 12 k-points, bands at 1 k-point): 9.2 min on 32 vCPUs (Intel Xeon).", "Our DFT code, r²SCAN single point (52 atoms, 12 k-points): 28 s on 4 vCPUs (AMD EPYC).", "Our DFT code, HSE06 single point with band energies (52 atoms, 12 k-points, bands at 1 k-point): 5.1 min on 32 vCPUs (AMD EPYC).", "Our DFT code, r²SCAN single point with band energies (52 atoms, 45 k-points, bands at 4 k-points): 31 s on 16 vCPUs (AMD EPYC).", "Our DFT code, r²SCAN DFPT Γ-point phonons, permittivity and Born charges with their ground state (52 atoms, 24 k-points, further k-points of its own for the field's response): 10 min on 16 vCPUs (AMD EPYC).", "pydefect, finite-size charge corrections, 27 runs: 2 to 5 s each on 4 vCPUs (AMD EPYC), summing to 78 s.", "Its runs, timed or not, include those on the perfect crystal, and the semilocal search for the defect's structures."]}}